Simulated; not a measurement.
{"film": "amorphous InGaZnO₄ (cooled at 3 K/ps)", "defect": "one added H", "method": "Plane-wave PAW DFT in our DFT code, at the one k-point (¼, ¼, ¼) and at the film's own fixed lattice. r²SCAN found the structures, with the middle of a smooth cutoff at 330 eV in the searches and then at 540 eV. HSE06, DD-PBE0 and HISS are single points at those structures, at 510 eV. DD-PBE0 has 1/ε∞ = 0.275 of exact exchange, by the film's calculated ε∞, and HISS is a double range-separated hybrid. An even number of electrons was relaxed without spin, and then tested for a lower magnetic state in r²SCAN, but in the hybrids only at saddles with a narrow gap. \"HSE06, relaxed\" is no single point, but has each structure converged again in HSE06. At each charge DFT relaxed starting structures about the site, and for a full shell that stayed there a learned potential proposed more. The lowest form at the site was taken, which needn't be the lowest in the cell. Where hops were searched, it then settled, step by step, into any lower minimum that it reaches with its electrons kept, either over less than 0.2 eV or, if that minimum is no hop away, by a way no higher than its lowest hop. Values are for the settled form unless they say otherwise. H was searched throughout one sphere, of radius 3.5 Å about an O, so its forms lie at different places. At +1 it's a hydroxyl. At −1 it was searched as H⁻ on metal, and separately as a hydroxyl beside two electrons that metals trap within 4.2 Å of the H, and a level takes the lower of those in each method unless it says otherwise. That second search mostly began by drawing two metals together as the O between them made way. It had no learned potential, hops or settling, so how fast its form arises is unknown, and charge 0 wasn't started from it. A formation energy has the Fermi level at the conduction edge, counts O from ½O₂ and H from ½H₂ at rest, and has Kumagai and Oba's correction for a charge's images. A level (q/q′) is the Fermi level at which those charges tie. Levels are counted from the same method's conduction edge in the perfect cell, with its atoms at rest, so a negative one is in the gap and a positive one in the band. A hop moves an O or H by over 1.5 Å to another site, or changes what an H is bonded to. It keeps any trapped electrons at every minimum and saddle on its way, and in r²SCAN has a barrier back of at least 0.15 eV. Its barrier is r²SCAN's highest saddle over the start, with no zero-point energy or correction for images. Where it has several, those within 0.1 eV of that one were tested too, and some lower ones, as where its prefactor is large. Its rate adds the waiting time over any of them that lengthens the wait by a quarter or more in some method. An untested one may still be the slowest. A rate is along that one way, and counts no time in any minimum but the start. A hop's end may fall further. A single hop may be undone, so these aren't the activation energies of diffusion. Rates are from harmonic transition-state theory with quantum modes and no thermal expansion, times Skodje and Truhlar's tunnelling factor for a parabolic barrier. A prefactor is one saddle's rate divided by exp(−barrier/kT), so it includes the zero-point energy, which the barrier leaves out. Every method's rate has r²SCAN's prefactor, in which any other mode within 15 cm⁻¹ of zero counts as 15. A site that has no such form, as one that traps nothing, has no value. A hop is a site's lowest of its sort in r²SCAN, even where the defect would sooner ionise. A site has no value where none of that sort was converged, and may have none where its search suggests a lower one, so those that have one needn't be typical. Nor has it one in a method in which the hop is shallow, with a filled level at its start or a counted saddle over the conduction edge or within 0.3 eV of it. Two sites of a cell that give the same values, as where they lead to one form, count once. Each quantity is over the sites that have it in all the methods shown, and a method that lacks over a fifth of its sites isn't shown. Sites are grouped by the metals about the vacant site, the hydroxyl's O or the hydride, and for a level about the O that was taken out.", "film's_making": "The film is modelled by 8 cubic, periodic and stoichiometric cells of 168 atoms, with no surface and no hydrogen of their own. A learned potential cooled each from a melt, at 3 K/ps from 1,900 to 700 K, at no pressure. r²SCAN relaxed the cells to zero pressure, though a cube keeps a shear stress of about 1 GPa, and aged them: it put a vacancy (neutral, and +2) or a proton at each O, or a hydride beside each metal atom, relaxed, undid that and relaxed again, and kept any form that was over 0.04 eV lower with no O–O or metal–metal bond. A wider search can still find lower ones. A sputtered or ALD film isn't made so, and its structure may differ.", "known_errors": {"levels": "At 34 sites r²SCAN's search was repeated with twice the effort and another seed. Of their 60 forms, 49 kept their energy within 0.05 eV. Seven came out lower, by up to 0.4 eV (about 30% of r²SCAN's gap), and four higher, by up to 0.75. Forms in five compositions were relaxed again in cells eight times as large, in r²SCAN at the lower cutoff and with no new search. Some bare vacancies then gave their electrons to the band, and fell by 0.4 to 1.5 eV (30% of r²SCAN's gap or more), so the small cell can hold forms that a film wouldn't. They were all three neutral ones whose filled level lay within 0.3 eV of the conduction edge, three of 13 from there to 0.7, and seven of nine at +1 within 0.6, but none of 13 deeper forms. With electrons kept at the defect, 39 levels moved by 0.05 eV (root mean square; 4% of that gap), and 81 formation energies by 0.06, but 20 others, in which more than five atoms move over 0.5 Å, by 0.18 (15%). At the same structures, 16 r²SCAN levels differed in VASP by 0.04 eV, and 40 formation energies by 0.07 (root mean squares; 3 and 5% of the gap). From each method's conduction edge, 29 levels lay on average 0.57 eV higher in r²SCAN than in the RPA with G₀W₀'s edge, and 0.40 higher in HSE06 (19 and 14% of G₀W₀'s gap). DD-PBE0's and HISS's differed from the RPA's by 2 and 5% of it (root mean squares), though their gaps are 17% wider. Those tests were made before the hydroxyl was searched at −1. With about twice the starts its energy stayed within 0.05 eV at 17 of 24 sites, fell at six, by up to 0.3 eV (about 25% of r²SCAN's gap), and rose at one, by 0.4. A site then also starts from the whole cell's other minima, which lowered about one in eight, by a median of 0.3 eV and up to 1.2. Others may be missed by as much. In cells eight times as large, 20 forms with two electrons trapped beside one H were relaxed again too. Five of the nine whose filled level lay over r²SCAN's conduction edge or within 0.3 eV of it gave them to the band, but none of 11 deeper ones. With their electrons kept, their levels moved by 0.05 eV (root mean square; 3% of r²SCAN's gap). With the hydroxyl, 13 r²SCAN levels differed in VASP by 0.02 eV (2% of the gap), and 11 lay on average 0.57 eV over the RPA's, HSE06's 0.36 over, DD-PBE0's 0.04 under and HISS's 0.06 over (19, 12, 1 and 2% of G₀W₀'s gap). The correction for images puts its whole charge at the H, which by a model of two point charges lowers its level by about 0.02 eV.", "hops": "At 34 sites r²SCAN's search was repeated with twice the effort and another seed. Of their 50 lowest barriers, 37 stayed within 0.05 eV. The rest moved by a median of 24%, and three several-fold, mostly as the defect began in another form. At the full cutoff and with opposite finite differences, 12 hops' r²SCAN prefactors moved by 0.08 of a decade (root mean square; 20%), but the harmonic approximation itself wasn't tested. Converged again in cells eight times as large, in r²SCAN at the lower cutoff, 61 barriers moved by 0.10 eV (root mean square; 12% of their mean), and most where the defect rearranges the film widely. Nine more had saddles whose filled level lay over r²SCAN's conduction edge or within 0.3 eV of it, and at least four of those ionised. Even with their electrons kept at the defect, the nine fell by 25% on average (17% in HSE06 at those structures), and two by over 75%. At the same structures, 31 r²SCAN barriers differed in VASP by 0.05 eV (root mean square; 6%). Against the RPA at the same structures, 36 barriers of defects with H were on average 12% lower in r²SCAN, and 7 to 8% in HSE06 and DD-PBE0, while HISS's scattered by 12%. For 24 of bare vacancies, the root mean square difference was 5% in HSE06 and DD-PBE0, 10% in r²SCAN and 14% in HISS. "}, "lab_check": {"levels": "We found no measured thermodynamic level or formation energy of this defect in an amorphous film, so those and their trends with composition are unchecked. r²SCAN and HSE06 make H a shallow donor in crystalline ZnO, In₂O₃ and β-Ga₂O₃, as H or muonium is observed to be, while DD-PBE0 and HISS put its (+1/−1) level 0.3 eV under β-Ga₂O₃'s conduction edge. In dense amorphous InGaZnO₄ each method makes the lowest H⁺ stabler than the lowest H⁻ up to the conduction edge, in all eight cells, and in HSE06 no neutral atom was stable at any of 58 sites, as measured carriers and muons imply. A hydroxyl beside two trapped electrons, which was searched after that check, is stabler than the cell's lowest H⁺ at the edge in one of them in DD-PBE0 and HISS, and in none in r²SCAN or HSE06. With no bar set, H⁻'s filled level there (at the 50 or so sites where it stood out from the valence band) was on average 27% shallower in HSE06 than a measured state that grows with H but may be OH's, and 3 to 6% deeper in HISS and DD-PBE0. Five of hydrogen's harmonic wavenumbers in crystalline ZnO and In₂O₃ were 5.3% from measured ones in r²SCAN (root mean square, with the stretches' anharmonicity taken out), which just misses our bar of 5%. HSE06's gap of amorphous InGaZnO₄ is 21% under measured ones, and DD-PBE0's and HISS's are 8 to 9% over.", "hops": "We found no measurement of single hops in a film, or of H⁻'s, so only H⁺'s long-range diffusion was tested. For H⁺ in crystalline In₂O₃, HSE06's diffusivity at 450 °C was 6 times the measured one, within our bar of 30 times, but its activation energy was 44% (0.21 eV) too high, which misses our bar of 25%. In amorphous InGaZnO₄, HSE06's diffusivity (a geometric mean of eight cells) was off from four measured ones by a factor of 12 (from the logarithms' root mean square), within the bar of 30, being about 12 times too low at 100 °C and 19 times too high at 400. Its activation energy was 54% (0.44 eV) over the slope through those four, which misses the bar of 25%, and the other methods' were 46 to 68% over. The search was widened after the first comparison, in which HSE06 had a factor of 14 and 61%. The four are from one study, by way of a later paper's figure, of films rich in H whose ratio we took to be 1:1:1, and don't lie on one line: deuterium's slope up to 200 °C is 0.89 eV, and H's from 300 °C is 1.29. In crystalline ZnO, where we set no bar as measured slopes disagree, HSE06's diffusivity at 300 °C was about 85 times two measured ones, which traps may lower. Models of films' anneals and transistors' drift that were built on like calculations have missed their tests against measurements."}, "density_g/cm³": 5.88, "sites": "32 in 8 cells, each chosen at random, apart from its cell's others", "mean_gap_eV": {"r²SCAN": 1.47, "HSE06": 2.59, "DD-PBE0": 3.54, "HISS": 3.52, "HSE06, relaxed": 2.65}, "sites_that_trap_no_further_electrons_in_r²SCAN,_which_alone_searched_them": 0, "other_sites_by_their_stable_charge_at_the_conduction_edge,_before_any_hop": {"r²SCAN": {"+1": 32}, "HSE06": {"+1": 32}, "DD-PBE0": {"+1": 32}, "HISS": {"+1": 32}, "HSE06, relaxed": {"+1": 31}}, "sites_whose_lowest_way_out_found_in_r²SCAN_is_to_ionise,_by_charge": {"−1": 4}, "the level (+1/−1) from the conduction edge, in eV": {"sites": 31, "mean": {"r²SCAN": 0.94, "HSE06": 0.75, "DD-PBE0": 0.37, "HISS": 0.44, "HSE06, relaxed": 0.71}, "standard_deviation": {"r²SCAN": 0.15, "HSE06": 0.16, "DD-PBE0": 0.16, "HISS": 0.15, "HSE06, relaxed": 0.16}, "least": {"r²SCAN": 0.59, "HSE06": 0.43, "DD-PBE0": 0.05, "HISS": 0.13, "HSE06, relaxed": 0.39}, "most": {"r²SCAN": 1.32, "HSE06": 1.18, "DD-PBE0": 0.83, "HISS": 0.91, "HSE06, relaxed": 1.12}, "note": "At 12 of those 31 sites it rests on a form that is shallow in r²SCAN, with a filled level over the conduction edge or within 0.3 eV of it, and half or more of such forms ionised in a larger cell."}, "the level (+1/−1) from the conduction edge once each charge has made the most downhill of its lowest few hops, if any, in eV": {"sites": 31, "mean": {"r²SCAN": 0.93, "HSE06": 0.75, "DD-PBE0": 0.36, "HISS": 0.43, "HSE06, relaxed": 0.71}, "standard_deviation": {"r²SCAN": 0.16, "HSE06": 0.17, "DD-PBE0": 0.17, "HISS": 0.15, "HSE06, relaxed": 0.17}, "least": {"r²SCAN": 0.59, "HSE06": 0.42, "DD-PBE0": 0.04, "HISS": 0.13, "HSE06, relaxed": 0.39}, "most": {"r²SCAN": 1.32, "HSE06": 1.18, "DD-PBE0": 0.83, "HISS": 0.91, "HSE06, relaxed": 1.12}, "note": "At 12 of those 31 sites it rests on a form that is shallow in r²SCAN, with a filled level over the conduction edge or within 0.3 eV of it, and half or more of such forms ionised in a larger cell."}, "the formation energy at charge +1, in eV": {"sites": 30, "mean": {"r²SCAN": -0.89, "HSE06": -0.71, "DD-PBE0": -0.32, "HISS": -0.38, "HSE06, relaxed": -0.67}, "standard_deviation": {"r²SCAN": 0.18, "HSE06": 0.19, "DD-PBE0": 0.2, "HISS": 0.24, "HSE06, relaxed": 0.19}, "least": {"r²SCAN": -1.34, "HSE06": -1.21, "DD-PBE0": -0.84, "HISS": -0.93, "HSE06, relaxed": -1.17}, "most": {"r²SCAN": -0.55, "HSE06": -0.36, "DD-PBE0": 0.05, "HISS": 0.14, "HSE06, relaxed": -0.33}, "HSE06's_mean_by_the_metals": {"In2": "-0.73 at 3 sites", "In2Zn": "-0.59 at 5 sites", "InGa": "-0.84 at 3 sites", "InZn": "-0.78 at 4 sites", "InZn2": "-0.68 at 3 sites"}}, "the formation energy at charge −1, in eV": {"sites": 31, "mean": {"r²SCAN": 0.98, "HSE06": 0.78, "DD-PBE0": 0.4, "HISS": 0.49, "HSE06, relaxed": 0.74}, "standard_deviation": {"r²SCAN": 0.27, "HSE06": 0.28, "DD-PBE0": 0.29, "HISS": 0.28, "HSE06, relaxed": 0.28}, "least": {"r²SCAN": 0.53, "HSE06": 0.21, "DD-PBE0": -0.18, "HISS": -0.2, "HSE06, relaxed": 0.18}, "most": {"r²SCAN": 1.53, "HSE06": 1.4, "DD-PBE0": 1.0, "HISS": 1.03, "HSE06, relaxed": 1.37}, "note": "At 12 of those 31 sites it rests on a form that is shallow in r²SCAN, with a filled level over the conduction edge or within 0.3 eV of it, and half or more of such forms ionised in a larger cell."}, "the highest filled Kohn–Sham level with over 8% on H, where that is near or over the valence edge, at charge −1, from the conduction edge, in eV": {"sites": 25, "mean": {"r²SCAN": -1.01, "HSE06": -1.94, "DD-PBE0": -2.85, "HISS": -2.74, "HSE06, relaxed": -1.99}, "standard_deviation": {"r²SCAN": 0.18, "HSE06": 0.18, "DD-PBE0": 0.18, "HISS": 0.19, "HSE06, relaxed": 0.17}, "least": {"r²SCAN": -1.33, "HSE06": -2.18, "DD-PBE0": -3.09, "HISS": -3.01, "HSE06, relaxed": -2.26}, "most": {"r²SCAN": -0.57, "HSE06": -1.55, "DD-PBE0": -2.46, "HISS": -2.34, "HSE06, relaxed": -1.6}, "HSE06's_mean_by_the_metals": {"GaZn": "-1.92 at 6 sites", "InZn": "-1.97 at 3 sites", "InZn2": "-1.97 at 3 sites", "Zn2": "-1.81 at 4 sites"}, "note": "It leaves out any site whose level is buried in the valence band in one of these methods, and so may be too shallow."}, "the trapped electrons' Kohn–Sham level, where it's the highest filled one, at charge −1, from the conduction edge, in eV": {"sites": 31, "mean": {"r²SCAN": -0.34, "HSE06": -0.91, "DD-PBE0": -1.74, "HISS": -1.4, "HSE06, relaxed": -1.03}, "standard_deviation": {"r²SCAN": 0.34, "HSE06": 0.45, "DD-PBE0": 0.49, "HISS": 0.56, "HSE06, relaxed": 0.35}, "least": {"r²SCAN": -0.87, "HSE06": -1.58, "DD-PBE0": -2.45, "HISS": -2.23, "HSE06, relaxed": -1.66}, "most": {"r²SCAN": 0.38, "HSE06": 0.14, "DD-PBE0": -0.55, "HISS": -0.01, "HSE06, relaxed": -0.44}, "note": "It leaves out any site whose level is buried in the valence band in one of these methods, and so may be too shallow. At 15 of those 31 sites it rests on a form that is shallow in r²SCAN, with a filled level over the conduction edge or within 0.3 eV of it, and half or more of such forms ionised in a larger cell."}, "the level (+1/−1) from the conduction edge with H⁻ alone at −1, in eV": {"sites": 32, "mean": {"r²SCAN": 1.11, "HSE06": 0.95, "DD-PBE0": 0.55, "HISS": 0.59, "HSE06, relaxed": 0.91}, "standard_deviation": {"r²SCAN": 0.16, "HSE06": 0.16, "DD-PBE0": 0.16, "HISS": 0.18, "HSE06, relaxed": 0.16}, "least": {"r²SCAN": 0.85, "HSE06": 0.67, "DD-PBE0": 0.27, "HISS": 0.29, "HSE06, relaxed": 0.64}, "most": {"r²SCAN": 1.47, "HSE06": 1.28, "DD-PBE0": 0.88, "HISS": 0.91, "HSE06, relaxed": 1.24}}, "the formation energy at charge −1 with H⁻ alone, in eV": {"sites": 31, "mean": {"r²SCAN": 1.32, "HSE06": 1.18, "DD-PBE0": 0.77, "HISS": 0.82, "HSE06, relaxed": 1.15}, "standard_deviation": {"r²SCAN": 0.27, "HSE06": 0.27, "DD-PBE0": 0.27, "HISS": 0.31, "HSE06, relaxed": 0.27}, "least": {"r²SCAN": 0.86, "HSE06": 0.7, "DD-PBE0": 0.26, "HISS": 0.13, "HSE06, relaxed": 0.67}, "most": {"r²SCAN": 1.85, "HSE06": 1.64, "DD-PBE0": 1.22, "HISS": 1.37, "HSE06, relaxed": 1.61}, "HSE06's_mean_by_the_metals": {"GaZn": "1.21 at 7 sites", "In": "1.40 at 3 sites", "InGa": "1.04 at 4 sites", "InZn": "1.14 at 5 sites", "InZn2": "1.35 at 3 sites", "Zn2": "1.21 at 4 sites"}}, "the energy at charge −1 of the hydroxyl beside trapped electrons, over H⁻'s, in eV": {"sites": 31, "mean": {"r²SCAN": -0.31, "HSE06": -0.36, "DD-PBE0": -0.33, "HISS": -0.2, "HSE06, relaxed": -0.37}, "standard_deviation": {"r²SCAN": 0.34, "HSE06": 0.38, "DD-PBE0": 0.39, "HISS": 0.46, "HSE06, relaxed": 0.37}, "least": {"r²SCAN": -0.87, "HSE06": -1.1, "DD-PBE0": -1.08, "HISS": -0.96, "HSE06, relaxed": -1.1}, "most": {"r²SCAN": 0.21, "HSE06": 0.19, "DD-PBE0": 0.24, "HISS": 0.57, "HSE06, relaxed": 0.2}, "note": "At 15 of those 31 sites it rests on a form that is shallow in r²SCAN, with a filled level over the conduction edge or within 0.3 eV of it, and half or more of such forms ionised in a larger cell."}, "the barrier of the lowest hop found at charge +1 (the proton moves to another O), in eV": {"sites": 30, "mean": {"r²SCAN": 0.61, "HSE06": 0.63, "DD-PBE0": 0.64, "HISS": 0.68, "HSE06, relaxed": 0.62}, "standard_deviation": {"r²SCAN": 0.19, "HSE06": 0.19, "DD-PBE0": 0.19, "HISS": 0.23, "HSE06, relaxed": 0.19}, "least": {"r²SCAN": 0.22, "HSE06": 0.24, "DD-PBE0": 0.25, "HISS": 0.22, "HSE06, relaxed": 0.24}, "most": {"r²SCAN": 1.0, "HSE06": 1.03, "DD-PBE0": 1.06, "HISS": 1.16, "HSE06, relaxed": 1.04}, "HSE06's_mean_by_the_metals": {"In2": "0.85 at 3 sites", "In2Zn": "0.55 at 5 sites", "InGa": "0.56 at 3 sites", "InZn": "0.74 at 4 sites", "InZn2": "0.50 at 3 sites"}}, "log10 of the rate per second of the lowest hop found at charge +1 (the proton moves to another O), at 100 °C": {"sites": 30, "mean": {"r²SCAN": 5.7, "HSE06": 5.4, "DD-PBE0": 5.3, "HISS": 4.6, "HSE06, relaxed": 5.4}, "standard_deviation": {"r²SCAN": 2.7, "HSE06": 2.6, "DD-PBE0": 2.6, "HISS": 2.9, "HSE06, relaxed": 2.6}}, "log10 of the rate per second of the lowest hop found at charge +1 (the proton moves to another O), at 250 °C": {"sites": 30, "mean": {"r²SCAN": 7.7, "HSE06": 7.5, "DD-PBE0": 7.4, "HISS": 6.9, "HSE06, relaxed": 7.5}, "standard_deviation": {"r²SCAN": 2.0, "HSE06": 1.9, "DD-PBE0": 1.9, "HISS": 2.1, "HSE06, relaxed": 1.9}}, "log10 of the rate per second of the lowest hop found at charge +1 (the proton moves to another O), at 400 °C": {"sites": 30, "mean": {"r²SCAN": 8.9, "HSE06": 8.7, "DD-PBE0": 8.6, "HISS": 8.3, "HSE06, relaxed": 8.7}, "standard_deviation": {"r²SCAN": 1.6, "HSE06": 1.5, "DD-PBE0": 1.5, "HISS": 1.6, "HSE06, relaxed": 1.5}, "note": "At 1 of the 32 sites the hop is too fast for the theory in some method, and the mean takes its formula's rate all the same, up to kT/h."}, "the barrier of the lowest hop found at charge −1 (H moves among the metals), in eV": {"sites": 29, "mean": {"r²SCAN": 0.67, "HSE06": 0.69, "DD-PBE0": 0.69, "HISS": 0.73, "HSE06, relaxed": 0.69}, "standard_deviation": {"r²SCAN": 0.36, "HSE06": 0.35, "DD-PBE0": 0.36, "HISS": 0.39, "HSE06, relaxed": 0.35}, "least": {"r²SCAN": 0.24, "HSE06": 0.25, "DD-PBE0": 0.25, "HISS": 0.19, "HSE06, relaxed": 0.23}, "most": {"r²SCAN": 1.58, "HSE06": 1.59, "DD-PBE0": 1.61, "HISS": 1.78, "HSE06, relaxed": 1.59}, "HSE06's_mean_by_the_metals": {"GaZn": "0.51 at 7 sites", "In": "0.43 at 3 sites", "InGa": "0.72 at 4 sites", "InZn": "0.70 at 5 sites", "InZn2": "0.72 at 3 sites", "Zn2": "0.70 at 4 sites"}, "note": "In r²SCAN the defect would probably ionise first at 4 of them."}, "log10 of the rate per second of the lowest hop found at charge −1 (H moves among the metals), at 100 °C": {"sites": 29, "mean": {"r²SCAN": 4.0, "HSE06": 3.8, "DD-PBE0": 3.7, "HISS": 3.2, "HSE06, relaxed": 3.8}, "standard_deviation": {"r²SCAN": 5.0, "HSE06": 4.9, "DD-PBE0": 4.9, "HISS": 5.3, "HSE06, relaxed": 4.9}}, "log10 of the rate per second of the lowest hop found at charge −1 (H moves among the metals), at 250 °C": {"sites": 29, "mean": {"r²SCAN": 6.6, "HSE06": 6.4, "DD-PBE0": 6.4, "HISS": 6.0, "HSE06, relaxed": 6.4}, "standard_deviation": {"r²SCAN": 3.6, "HSE06": 3.5, "DD-PBE0": 3.6, "HISS": 3.8, "HSE06, relaxed": 3.5}}, "log10 of the rate per second of the lowest hop found at charge −1 (H moves among the metals), at 400 °C": {"sites": 29, "mean": {"r²SCAN": 8.0, "HSE06": 7.9, "DD-PBE0": 7.8, "HISS": 7.6, "HSE06, relaxed": 7.9}, "standard_deviation": {"r²SCAN": 2.9, "HSE06": 2.8, "DD-PBE0": 2.8, "HISS": 3.0, "HSE06, relaxed": 2.8}}, "the barrier of the lowest hop found at charge −1 (from H on metal to a hydroxyl), in eV": {"sites": 11, "mean": {"HSE06": 1.16, "DD-PBE0": 1.2, "HISS": 1.34, "HSE06, relaxed": 1.16}, "standard_deviation": {"HSE06": 0.47, "DD-PBE0": 0.48, "HISS": 0.51, "HSE06, relaxed": 0.47}, "least": {"HSE06": 0.49, "DD-PBE0": 0.49, "HISS": 0.5, "HSE06, relaxed": 0.48}, "most": {"HSE06": 2.12, "DD-PBE0": 2.16, "HISS": 2.33, "HSE06, relaxed": 2.12}, "HSE06's_mean_by_the_metals": {"InGa": "0.88 at 3 sites", "InZn": "1.34 at 3 sites"}, "note": "In r²SCAN the defect would probably ionise first at 2 of them, and the hop is shallow at 7 of them, where a larger cell would probably lower its barrier."}, "log10 of the rate per second of the lowest hop found at charge −1 (from H on metal to a hydroxyl), at 100 °C": {"sites": 11, "mean": {"HSE06": -1.3, "DD-PBE0": -1.8, "HISS": -3.8, "HSE06, relaxed": -1.4}, "standard_deviation": {"HSE06": 6.1, "DD-PBE0": 6.2, "HISS": 6.5, "HSE06, relaxed": 6.0}}, "log10 of the rate per second of the lowest hop found at charge −1 (from H on metal to a hydroxyl), at 250 °C": {"sites": 11, "mean": {"HSE06": 2.8, "DD-PBE0": 2.5, "HISS": 1.1, "HSE06, relaxed": 2.8}, "standard_deviation": {"HSE06": 4.3, "DD-PBE0": 4.3, "HISS": 4.6, "HSE06, relaxed": 4.2}}, "log10 of the rate per second of the lowest hop found at charge −1 (from H on metal to a hydroxyl), at 400 °C": {"sites": 11, "mean": {"HSE06": 5.2, "DD-PBE0": 4.9, "HISS": 3.8, "HSE06, relaxed": 5.2}, "standard_deviation": {"HSE06": 3.3, "DD-PBE0": 3.3, "HISS": 3.5, "HSE06, relaxed": 3.3}}}